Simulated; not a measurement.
{"fragment": "Al(CH3)2", "formula": "AlC2H6", "covered_by": "Rh*, 16 in the cell, or 15.8 a nm²", "face": "RhAl(110)", "about": "Part of a network of reactions for the thermal atomic layer deposition of RhAl on itself. The slab was cut from the crystal at rev-vdW-DF2's lattice (a = 2.990 Å), and is 6.4 Å thick, with its lowest 50% of atoms held and Al and Rh outermost. In rev-vdW-DF2 it had the lowest surface energy of 8 endings of 5 low-index faces that aren't polar, each in its smallest cell, at chemical potentials midway between those of the film's equilibria with its two neighbouring solids. In rev-vdW-DF2's tests of this slab with Cl, CO and an adatom, a finer k-mesh than the energies' moved an energy of adsorption by up to 0.04 eV (2.3%), a wider cell (where the site was the same) by 0.009 eV (0.5%), and more held layers by 0.06 eV (3.7%), where the percentages are of those energies' mean size.", "method": "Plane-wave PAW DFT in our DFT code. rev-vdW-DF2 made the structures and vibrations, from starts that learned potentials proposed, and r²SCAN+rVV10, optB88-vdW and RPBE are single points on those structures. optB88-vdW is close kin to rev-vdW-DF2, so their agreement shows little. RPBE has no dispersion, so it binds large fragments too weakly, to the slab and to each other. A star marks what is adsorbed. Energies are electronic, with no zero-point energy unless they say so. PET-MAD ran with D3 dispersion. The slab is Al32Rh32, with its lowest 32 atoms held, in a cell of 1.01 nm² by 25 Å, with a dipole correction. Its k-mesh is 2×2 shifted for structures and 3×3 for energies, which are extrapolated from a Gaussian smearing of 0.2 eV. Each energy had a search for lower electronic states. rev-vdW-DF2's also tested for a magnet, and the other methods have spin only where it found one. In a bond or a structure the slab's atoms are marked (s) and the layer's (l), and z is from the slab's highest atom under the layer alone. Atoms count as bonded within 1.22 times the sum of their covalent radii plus 0.1 Å, and hollows of different stacking aren't told apart. Wavenumbers are with the slab held still, so by the reduced mass the stretch of a bond to one of its atoms is too low, by up to about half where that atom is much the lighter. The layer is held still too, so the stretch of a heavy atom's bond to one of its light atoms can be several times too low. The layer serves as the surface. Its atoms stay near their places in the lowest arrangement found in which all touch the slab, and none of the slab's moves by over about 1.8 Å. Each energy is taken against that layer alone. Whatever the equation names is added to the whole layer. Whether such a layer would form, or last at a process's temperature, isn't tested here.", "the_layer_alone_in_rev-vdW-DF2": {"copies_by_their_bonds": {"Rh to 1 Al and 2 Rh": 6, "Rh to 2 Al and 1 Rh": 6, "Rh to 2 Al and 2 Rh": 4}, "contacts_of_bonding_length_between_copies": {"Rh–Rh": 44}}, "known_errors": ["Against 9 binding energies of H, O and small molecules on Ru, Rh and Ir, derived from measurements, the mean absolute error was 0.33 eV (29% of the mean size) in rev-vdW-DF2, 0.49 (43%) in r²SCAN+rVV10, 0.33 (29%) in optB88-vdW and 0.29 (25%) in RPBE. In rev-vdW-DF2, all of them were too strong. RPBE's error is mostly that of NH₃ and two alkanes, which it binds too weakly or not at all. In rev-vdW-DF2, 7 differences between them of over 0.2 eV (0.61 on average) were 25% off, and 100% had the right sign. So rev-vdW-DF2 missed our pass mark (0.2 eV and 25%, with differences under 50% off and 85% right in sign). Trends between faces are barely tested. No measured case had a halogen, a precursor or a large ligand, or was on Mo or a compound.", "In all 26 whole reactions that were checked against tabulated enthalpies (of metal halides, carbonyls and RuO₄), all four methods put the way from the gaseous precursor to the film too far uphill, by a mean 1.6 to 1.9 eV a molecule (47% to 57% of the mean size). Their spread doesn't show this error, and how it's shared among the steps is unknown.", "That check is of clean faces. Among spectators only two values were checked, water's binding among O on Ru and CO's barrier to burning among O on Rh (with 0.44 of a layer, against the measured 0.5), and the mean absolute error was 0.18 eV (20% of the mean size) in rev-vdW-DF2, 0.33 (37%) in r²SCAN+rVV10, 0.18 (21%) in optB88-vdW and 0.27 (30%) in RPBE. These are too few for a pass.", "A lower arrangement may exist. A fragment that is no step's reactant has seldom had such a start.", "Of 161 random states and tops on covered faces, a search twice as long from another seed found one lower by over 0.1 eV for 29 (18%), by 1.12 eV at most, and only a higher one for 25. It found one for 1 of the 2 that had none.", "In 14 random cases with no spin in the narrower cells, VASP's r²SCAN+rVV10 gave the saddles' heights over their two ends within 0.008 eV of this program's on average (1.0% of their mean size), and 0.04 eV at worst."], "search": "The learned potential PET-MAD relaxed 112 starts, and then 64 changes to the lowest. Another learned potential relaxed the lowest again, with more starts. DFT relaxed 5 of the proposed structures.", "reaction": "Al(solid) + 2 CH4(g) → Al(CH3)2* + H2(g)", "its_energy_eV": {"covered": {"rev-vdW-DF2": -0.67, "r²SCAN+rVV10": -0.73, "optB88-vdW": -0.8, "RPBE": 0.2, "range": "1.00 eV, 167% of their mean size (0.13 eV without RPBE)", "signs": "differ, but only by RPBE's"}, "clean": {"rev-vdW-DF2": -0.13, "r²SCAN+rVV10": -0.23, "optB88-vdW": -0.2, "RPBE": 0.62}}, "rise_from_the_clean_face_eV": {"rev-vdW-DF2": -0.54, "r²SCAN+rVV10": -0.51, "optB88-vdW": -0.6, "RPBE": -0.42, "range": "0.18 eV, 35% of their mean size (0.09 eV without RPBE)", "signs": "agree"}, "in_rev-vdW-DF2": {"bonded": "Al to 3 Rh; C to 1 Rh", "bonded_on_the_clean_face": "Al to 2 Al and 2 Rh; C to 1 Rh", "bonds_to_the_slab_Å": {"Al1–Rh(l)": [2.45, 2.46, 2.52], "C6–Rh(l)": [2.17]}, "own_bonds_Å": {"Al1–C2": 1.96, "C2–H3": 1.1, "C2–H4": 1.1, "C2–H5": 1.1, "Al1–C6": 2.28, "C6–H7": 1.1, "C6–H8": 1.1, "C6–H9": 1.11}, "bader_charge_e": 1.01, "bader_charges_e": {"Al1": 2.05, "C2": -0.71, "H3": 0.01, "H4": 0.02, "H5": 0.01, "C6": -0.42, "H7": 0.05, "H8": 0.02, "H9": -0.01}, "work_function_eV": {"the_layer_alone": 5.35, "with_it": 4.84}, "wavenumbers_cm-1": "46 66 80 87 135 151 171 225 268 410 595 619 638 674 699 1162 1176 1368 1388 1393 1407 2872 2934 2949 2999 3008 3026", "structure_Å": "Al1 0.00 0.00 4.00; C2 0.46 0.75 5.75; H3 -0.43 0.80 6.40; H4 0.85 1.77 5.63; H5 1.22 0.14 6.26; C6 -0.42 -2.18 4.54; H7 -0.96 -3.13 4.41; H8 0.52 -2.37 5.06; H9 -1.08 -1.58 5.20; Rh(l) -0.11 -1.86 2.41; Rh(l) -1.38 0.69 2.09; Rh(l) 1.28 0.78 1.97"}, "doubts": ["Some of these results are doubtful; see the notes after them."], "notes_on_the_results": {"doubts": ["In rev-vdW-DF2 3 of 5 starts of Al(CH3)2* didn't stay as they were. The lowest of those became Al(CH3)* + CH3*, 0.39 eV below the given state, which may be short-lived."]}, "run_times": ["a search for a fragment's layers with the learned potential PET-MAD (88 atoms): 1,387 s on 16 vCPUs (AMD EPYC).", "anneals by molecular dynamics, and relaxations with a learned potential, and not DFT (80 atoms): 131 s on one shared H100.", "relaxations with a learned potential, and not DFT, 2 runs (80 to 89 atoms): 2 to 25 s each on one shared H100.", "rev-vdW-DF2 relaxation of a slab in our DFT code, 10 runs (80 to 89 atoms): 70 to 286 s each on 16 vCPUs (AMD EPYC, Intel Xeon).", "rev-vdW-DF2 single point on a slab in our DFT code, with a search for lower electronic states, 4 runs (80 to 89 atoms): 24 to 559 s each on 16 vCPUs (AMD EPYC, Intel Xeon).", "a search for a fragment's poses with the learned potential PET-MAD (89 atoms): 572 s on 16 vCPUs (AMD EPYC).", "r²SCAN+rVV10 single point on a slab in our DFT code, with a search for lower electronic states, 2 runs (80 to 89 atoms): 124 to 170 s each on 16 vCPUs (AMD EPYC, Intel Xeon).", "optB88-vdW single point on a slab in our DFT code, with a search for lower electronic states, 2 runs (80 to 89 atoms): 48 to 49 s each on 16 vCPUs (AMD EPYC, Intel Xeon).", "RPBE single point on a slab in our DFT code, with a search for lower electronic states, 2 runs (80 to 89 atoms): 53 to 63 s each on 16 vCPUs (AMD EPYC, Intel Xeon).", "rev-vdW-DF2 force constants of an adsorbate by finite differences in our DFT code, 2 runs (89 atoms): 404 to 479 s each on 16 vCPUs (AMD EPYC)."]}